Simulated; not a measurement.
{"formula": "ScRh3", "space_group": "Pm-3m", "property": "relaxed structure and ground state", "method": {"name": "vdW-DF3-opt2", "program": "VASP 6.6.1", "in_general": "The crystal is relaxed with density functional theory in VASP, a plane-wave PAW code, using vdW-DF3-opt2, a nonlocal van der Waals functional, with spin. DFT starts from a learned potential's guess (PET-MAD or PET-OMat) where that lies near the starting structure, and from the starting structure too where the guess goes far. A few collinear magnetic orders are tried wherever a moment survives, and the relaxation keeps the starting symmetry unless such an order lowers it. All this is at 0 K, for perfectly ordered crystals, without zero-point energy, spin–orbit coupling or a Hubbard U. VASP gives the energies, forces and stresses, and our own optimiser moves the atoms and the cell, with the stress corrected for the finite cutoff."}, "structure": {"cell": {"a": 3.895}, "sites": [["Sc", "1a", 0, 0, 0], ["Rh", "3c", 0, 0.5, 0.5]], "relaxed_in": "vdW-DF3-opt2", "starting_structure": "a measured one from the Crystallography Open Database", "before_relaxation": {"space_group": "Pm-3m", "cell": {"a": 3.9}, "sites": [["Sc", "1a", 0, 0, 0], ["Rh", "3c", 0, 0.5, 0.5]]}}, "values": {"volume_Å3_per_atom": 14.77, "density_g_per_cm3": 9.94, "formation_energy_eV_per_atom": -0.626, "band_gap_eV": 0.0, "magnetic_order": "none"}, "measured": ["Measured at an unlisted temperature: a = 3.900 Å (Dwight et al., Acta Crystallographica 14, 75, 1961; COD 2310176). The relaxed volume is 0.4% smaller."], "notes_on_the_results": {"notes": ["Relaxed ScRh₃: space group Pm-3m, 4 atoms in the primitive cell, 14.77 Å³ per atom, 9.94 g/cm³", "Neighbours: Sc has 12 Rh at 2.75 Å [cuboctahedron]. Rh has 4 Sc at 2.75 Å and 8 Rh at 2.75 Å [cuboctahedron]. The shortest Sc–Sc distance is 3.89 Å.", "Formation energy: −0.626 eV per atom, from hcp Sc (space group P6_3/mmc) and fcc Rh (space group Fm-3m).", "Magnetism: no moments. No lower state came from starting with parallel spins.", "Band gap (vdW-DF3-opt2): none, so it is a metal. The density of states at the Fermi level, averaged over about 0.1 eV, is 0.95 per eV per atom."]}, "run_times": {"this_calculation": ["VASP, vdW-DF3-opt2 single point, 3 runs (4 atoms, light settings): from 25 s (5×5×5 k-mesh, spin-polarised) to 33 s (500 k-points) on 16 vCPUs, summing to 91 s.", "The learned potential PET-OMat, finite-difference Hessian to precondition DFT's relaxation, 2 runs (4 atoms): 17 to 21 s each on 4 vCPUs (AMD EPYC).", "VASP, vdW-DF3-opt2 relaxation, 2 runs (4 atoms, 3 steps): 45 s (500 k-points) and 1.8 min (2,048 k-points) on 16 vCPUs.", "VASP, vdW-DF3-opt2 single point with band energies (4 atoms, 686 k-points, bands at 85 k-points): 44 s on 16 vCPUs (AMD EPYC).", "Together these used 80 vCPU-minutes."]}}